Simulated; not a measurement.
{"title": "On bare α-Al₂O₃(0001), SiBr₄ converts the oxide: one Al atom leaves with Br ligands, and the rest of the reagent stays", "sort": "conversion", "process": "A model of a step in thermal atomic layer etching. Materials and reagents are varied systematically, so this pair needn't be a known or workable etch.", "surface": "bare α-Al₂O₃(0001). The reacting atom is one of the top Al atoms, chosen for its low coordination. It starts with 3 O as neighbours.", "notation": "Each energy is that of its equation's right side less the left, so it's negative where energy is released. What isn't in square brackets is a gas.", "series": [{"series": "On oxides, SiBr₄ converts the oxide: a metal atom leaves with Br ligands, and the rest of the reagent stays", "what_changes": "the surface", "here": "bare α-Al₂O₃(0001)"}], "method": {"slab": "The slab was cut from the bulk crystal, with 4 Al–O₃–Al layers, of which the lowest is held. Its back is bare and relaxed. For this record DFT relaxed all but the 35 held atoms of the slab's 140 (Al₅₆O₈₄), in a periodic cell of 12.58 by 12.58 Å at 120° (1.37 nm²) that is 27.5 Å high.", "dft": "Plane-wave PAW DFT in our DFT code, with a cutoff of 570 eV (around which the plane waves fade out), the Γ point alone, Gaussian smearing of 0.02 eV and a dipole correction. Each gas is one molecule in a box, at the same cutoff. Structures were converged on r²SCAN+rVV10's own forces, to 0.03 eV/Å unless a doubt says otherwise, by our optimiser, in which a learned potential only chooses the next point. Each energy is then a single point with a search for lower electronic states, magnetic ones included. The values in HSE06-D3(BJ), rev-vdW-DF2, RPBE and ωB97M-V are such single points on r²SCAN+rVV10's structures, and not those methods' own minima or saddles. RPBE has no dispersion term, so can put a state that dispersion binds, as it does a large adsorbed molecule, far too high.", "search": "Each changed surface was searched with the potential PET-MAD-S 1.6, learned from r²SCAN without spin, with D3(BJ) added, in 432 relaxations from random starts, short hot dynamics, ligands placed anew and hops of anions. Only forms in which every ligand is whole and bonded to some metal atom or the new centre, and no other metal atom has moved by over 1.6 Å, were counted. Those counts include a deeper search, from new starts and with more moves of anions, for the surface with 1 Si in place of its Al atom, and 1 Br adsorbed. Molecules' shapes and spins were searched with the learned potential OrbMol-v2. DFT relaxed the lowest one or few of each, and its own lowest is given. A lower form may exist."}, "known_errors": ["This sort of step hasn't been checked against measurements on surfaces.", "A search with twice the effort and another seed led DFT to a form of one of the changed surfaces over 0.1 eV lower in 11 of 46 repeated cases (by up to 1.33 eV). Those repeats were made without any deeper search. On halides, slabs with 1.5 to 2.1 times the atoms changed 12 cases' energies by 0.076 eV on average (2.1% of their mean size), and by at most 0.22. VASP, on the same structures and where it found the same total moments, changed 26 cases' energies by 0.035 eV on average (1.3% of their mean size), and by at most 0.18. A finer k-mesh changed 24 cases' energies by 0.007 eV on average (0.2% of their mean size), and by at most 0.08.", "With two or more ligands on the atom, one search alone can miss a far lower form. ", "Molecules and crystals passed our check of the changes between like cases, against measured or tabulated enthalpies, which include the vibrations that these energies lack. r²SCAN+rVV10's mean errors, with their shares of the enthalpies' mean size, were 0.17 eV (5%) for 19 sublimations of halides, 0.10 eV (9%) for 13 gaseous dimers and adducts, 0.31 eV (33%) for 9 gas reactions that each exchange two to four F for Cl (half of it from InF₃ alone) and 0.33 eV (35%) for 4 reactions that form gaseous acetylacetonates. In the first two groups its values mostly lie above the enthalpies. On r²SCAN+rVV10's structures the four shares were 4, 8, 50 and 52% in HSE06-D3(BJ); 11, 10, 39 and 46% in rev-vdW-DF2; 43, 42, 41 and 53% in RPBE; 4, 5, 35 and 24% in ωB97M-V.", "Energies are electronic ones, extrapolated to no smearing, with no zero-point, thermal or entropy terms and no spin–orbit coupling. They hold for this slab and coverage, and the slab's size wasn't varied for this case.", "These are differences between minima. No barrier was calculated, nor any decomposition of the ligands, and each gas is the one written molecule, though some would condense or form larger ones.", "A conversion counts from the free reagent and the bare surface, so it includes the binding of all that stays. The merely adsorbed reagent may lie far lower, so a negative value doesn't show that the oxide is etched."], "values": [{"quantity": "energy of the conversion", "definition": "[the starting surface] + SiBr₄ → [the surface with 1 Si in place of its Al atom, and 1 Br adsorbed] + AlBr₃", "eV": {"r²SCAN+rVV10": -1.9, "HSE06-D3(BJ)": -1.92, "rev-vdW-DF2": -1.8, "RPBE": -1.74, "ωB97M-V": -1.98}, "agreement": "The 4 methods with dispersion agree on the sign, and span 0.18 eV, or 9% of r²SCAN+rVV10's value. RPBE, without dispersion, has the same sign as r²SCAN+rVV10."}], "states": {"about": "All of these are r²SCAN+rVV10's, unless a key names another method. An atom's number is its place in the cell, and a bonded neighbour is any atom within about 1.3 times the sum of the covalent radii. A slab's gap and edges are those of the whole thin slab at its k-points, surface states and underside included, so they aren't the material's own. Where a molecule has no bound empty level, its LUMO is a state of its box. The dipole is the whole cell's, and is positive where its positive end is on top. Numbers differ from state to state. Positions are those of the reacting atom, its ligands and their bonded neighbours, or of the atoms around a vacancy, with the vacuum along +z.", "each": [{"state": "the starting surface", "formula": "Al₅₆O₈₄", "bonded_neighbours_Å": {"Al139": "O130 1.69, O126 1.69, O118 1.69"}, "bonds_that_tie_it_to_the_surface_Å": {"Al139": [1.69, 1.69, 1.69]}, "bader_charges_e": {"Al139": 2.55}, "gap_eV": {"r²SCAN+rVV10": 5.37, "HSE06-D3(BJ)": 6.18}, "band_edges_from_the_vacuum_eV": {"r²SCAN+rVV10": {"highest_filled": -6.65, "lowest_empty": -1.28}, "HSE06-D3(BJ)": {"highest_filled": -7.37, "lowest_empty": -1.19}}, "dipole_e_Å": 0.01, "positions_Å": "O118 10.56 3.56 12.62; O126 8.71 5.81 12.62; O130 7.69 3.08 12.62; Al139 8.98 4.15 12.76"}, {"state": "SiBr₄", "formula": "SiBr₄", "bonded_neighbours_Å": {"Si1": "Br4 2.19, Br3 2.19, Br5 2.19, Br2 2.19"}, "bader_charges_e": {"Si1": 2.72, "Br5": -0.68}}, {"state": "the surface with 1 Si in place of its Al atom, and 1 Br adsorbed", "formula": "Al₅₅SiO₈₄Br", "bonded_neighbours_Å": {"Si140": "O126 1.63, O118 1.63, O130 1.63, Br141 2.21"}, "bonds_that_tie_it_to_the_surface_Å": {"Si140": [1.63, 1.63, 1.63]}, "ligands'_bonds_to_metal_atoms_Å": ["Br: Br141–Si140 2.21"], "bader_charges_e": {"Si140": 3.23, "Br141": -0.75}, "gap_eV": {"r²SCAN+rVV10": 5.39, "HSE06-D3(BJ)": 6.11}, "band_edges_from_the_vacuum_eV": {"r²SCAN+rVV10": {"highest_filled": -7.04, "lowest_empty": -1.65}, "HSE06-D3(BJ)": {"highest_filled": -7.67, "lowest_empty": -1.57}}, "dipole_e_Å": -0.3, "positions_Å": "O118 10.42 3.61 12.58; O126 8.73 5.66 12.58; O130 7.80 3.17 12.58; Si140 8.98 4.15 13.11; Br141 8.99 4.15 15.32"}, {"state": "AlBr₃", "formula": "AlBr₃", "bonded_neighbours_Å": {"Al1": "Br4 2.22, Br3 2.22, Br2 2.22"}, "bader_charges_e": {"Al1": 2.34, "Br2": -0.78, "Br3": -0.78, "Br4": -0.78}, "homo_lumo_gap_eV": {"r²SCAN+rVV10": 5.58, "HSE06-D3(BJ)": 6.14}, "positions_Å": "Al1 8.40 7.67 7.59; Br2 6.44 6.99 6.78; Br3 9.19 6.76 9.46; Br4 9.55 9.24 6.53"}]}, "run_times": ["r²SCAN+rVV10 relaxation in our DFT code, with the learned potential PET-MAD choosing the steps, 2 runs (140 to 141 atoms): 36 to 136 s each on 16 vCPUs (AMD EPYC, Intel Xeon).", "r²SCAN+rVV10 single point in our DFT code, with a search for lower electronic states, 2 runs (140 to 141 atoms): 47 to 72 s each on 16 vCPUs (AMD EPYC, Intel Xeon).", "search for low forms with the learned potential PET-MAD and D3(BJ), 4 runs (141 to 142 atoms): 1,586 to 5,005 s each on 16 vCPUs (AMD EPYC, Intel Xeon).", "search for low forms with the learned potential PET-MAD and D3(BJ) (140 atoms): 2,277 s on 32 vCPUs (Intel Xeon).", "rev-vdW-DF2 single point in our DFT code, with a search for lower electronic states, 2 runs (140 to 141 atoms): 32 to 43 s each on 16 vCPUs (AMD EPYC).", "RPBE single point in our DFT code, with a search for lower electronic states, 2 runs (140 to 141 atoms): 20 to 48 s each on 16 vCPUs (AMD EPYC).", "HSE06-D3(BJ) single point in our DFT code, with a search for lower electronic states (140 atoms): 16 s on one H200.", "ωB97M-V single point in our DFT code, with a search for lower electronic states (140 atoms): 20 s on one H200.", "search for a molecule's low forms with the learned potential OrbMol-v2, 2 runs (4 to 5 atoms): 10 to 13 s each on 8 vCPUs (AMD EPYC).", "r²SCAN+rVV10 relaxation of a molecule in our DFT code, with the learned potential OrbMol-v2 choosing the steps, 2 runs (4 to 5 atoms): 14 to 16 s each on 16 vCPUs (AMD EPYC).", "r²SCAN+rVV10 single point of a molecule in our DFT code, with a search for lower electronic states, 2 runs (4 to 5 atoms): 29 to 37 s each on 8 vCPUs (AMD EPYC).", "rev-vdW-DF2 single point of a molecule in our DFT code, with a search for lower electronic states, 2 runs (4 to 5 atoms): 20 s each on 8 vCPUs (AMD EPYC).", "RPBE single point of a molecule in our DFT code, with a search for lower electronic states, 2 runs (4 to 5 atoms): 10 s each on 8 vCPUs (AMD EPYC).", "HSE06-D3(BJ) single point of a molecule in our DFT code, with a search for lower electronic states (5 atoms): 11 s on one H200.", "ωB97M-V single point of a molecule in our DFT code, with a search for lower electronic states (5 atoms): 17 s on one H100.", "HSE06-D3(BJ) single point in our DFT code, with a search for lower electronic states (141 atoms): 14 s on one H100.", "ωB97M-V single point in our DFT code, with a search for lower electronic states (141 atoms): 24 s on one H100.", "HSE06-D3(BJ) single point of a molecule in our DFT code, with a search for lower electronic states (4 atoms): 9 s on one H100.", "ωB97M-V single point of a molecule in our DFT code, with a search for lower electronic states (4 atoms): 15 s on one H200."]}